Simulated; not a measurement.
{"formula": "Sr3Cr(BO3)3", "space_group": "R-3", "property": "electric field gradients and quadrupole couplings", "method": {"name": "r²SCAN+U (U = 1 eV on Cr)", "program": "dft", "known_error": "In our tests on 74 crystals, none a known magnet or with a U, 83 quadrupole couplings lay typically 10% from the measured ones, but small ones can be far off, and in four salts with nearly degenerate d orbitals Fe's Mössbauer splittings were mostly 1.6 to 3 times too large."}, "notes": ["The gradients are for atoms at rest. Vzz is the tensor's principal value of largest size. A coupling is the size of eQVzz/h, for the isotope's tabulated quadrupole moment Q (Stone, IAEA, INDC(NDS)-0833, 2021). A site's number counts its element's sites in the structure's order.", "The gradients are those of the magnetic state, whose order, uneven filling of the orbitals or slight distortion can give a site a gradient or an asymmetry that the structure's symmetry forbids. Where it makes a site's atoms differ, the largest is given. An NQR line leaves out the hyperfine field of that order, which would split it.", "The remaining notes are on the crystal's structure and ground state.", "In our tests on oxides, the gap in r²SCAN with a U missed measured ones by 0.5 eV on average, and was about as often too wide as too narrow.", "r²SCAN+U can choose the wrong magnetic order, or give one to a crystal that really has none."], "caution": "Some of these results are doubtful; see the notes after them.", "values": {"sites": {"Sr": {"Vzz_1e21_V_per_m2": -5.53, "asymmetry": 0.23, "isotope": "87Sr", "quadrupole_coupling_size_MHz": 40.8, "highest_NQR_line_MHz": 6.77}, "Cr1": {"Vzz_1e21_V_per_m2": -0.91, "asymmetry": 0.0, "isotope": "53Cr", "quadrupole_coupling_size_MHz": 3.3, "highest_NQR_line_MHz": 1.65}, "Cr2": {"Vzz_1e21_V_per_m2": 0.67, "asymmetry": 0.0, "isotope": "53Cr", "quadrupole_coupling_size_MHz": 2.44, "highest_NQR_line_MHz": 1.22}, "B": {"Vzz_1e21_V_per_m2": 2.75, "asymmetry": 0.16, "Vzz_axis": "at 89° to its shortest bond (to O)", "isotope": "11B", "quadrupole_coupling_size_MHz": 2.7, "highest_NQR_line_MHz": 1.36}, "O1": {"Vzz_1e21_V_per_m2": -6.19, "asymmetry": 0.52, "isotope": "17O", "quadrupole_coupling_size_MHz": 3.83, "highest_NQR_line_MHz": 1.1}, "O2": {"Vzz_1e21_V_per_m2": -7.51, "asymmetry": 0.67, "isotope": "17O", "quadrupole_coupling_size_MHz": 4.65, "highest_NQR_line_MHz": 1.3}, "O3": {"Vzz_1e21_V_per_m2": 6.14, "asymmetry": 0.99, "isotope": "17O", "quadrupole_coupling_size_MHz": 3.8, "highest_NQR_line_MHz": 1.01}}}, "structure": {"cell": {"a": 11.969, "c": 9.011}, "sites": [["Sr", "18f", 0.0391, 0.4722, 0.3049], ["Cr", "3a", 0, 0, 0], ["Cr", "3b", 0, 0, 0.5], ["B", "18f", 0.054, 0.1845, 0.232], ["O", "18f", 0.0101, 0.2639, 0.1842], ["O", "18f", 0.0257, 0.8801, 0.1374], ["O", "18f", 0.0482, 0.1578, 0.3824]], "relaxed_in": "r²SCAN+U (U = 1 eV on Cr)", "starting_structure": "a guess, made by putting other elements into another crystal's structure, and relaxing or resizing it with learned potentials"}, "ground_state": {"method": "r²SCAN+U", "program": "dft", "energy_above_hull_meV_per_atom": 0, "magnetic_order": "ferromagnetic", "kind_of_order_is_decided_in_this_method": false}, "notes_on_the_results": {"notes": ["By Löwdin's projections, B's p orbital along the axis of Vzz holds 0.54 electrons, and the two across it 0.65 each on average. These counts move charge from anions to cations, so they compare only between sites with like neighbours, and to about 0.03 electron. In our tests an imbalance of under 0.2 electron followed the gradient poorly.", "Where the asymmetry is near 1, Vzz's sign and axis say little.", "The remaining notes are on the crystal's structure and ground state.", "The magnetic order is undecided, since the lowest states are too close to rank with confidence."]}, "run_times": {"this_property": ["r²SCAN+U single point with electric field gradients (32 atoms, 128 k-points, spin-polarised): 29 s on 16 vCPUs (AMD EPYC).", "r²SCAN+U single point (32 atoms, 128 k-points, spin-polarised): 44 s on 16 vCPUs (AMD EPYC).", "Together these used 19 vCPU-minutes."]}}